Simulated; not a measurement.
{"formula": "YSc14Zr", "space_group": "P4/mmm", "property": "a calculation that gave no result", "of": {"calculation": "a calculation of field gradients", "settings": {"element": "Sc", "spin_orbit": false}}, "method": {"name": "a calculation of field gradients, for the crystal as relaxed in r²SCAN", "program": "dft"}, "notes": ["The remaining notes are on the crystal's structure and ground state.", "r²SCAN can give a metal moments that are too large, or that the real one lacks, and can choose the wrong order."], "structure": {"cell": {"a": 6.808, "c": 8.758}, "sites": [["Y", "1a", 0, 0, 0], ["Sc", "1b", 0, 0, 0.5], ["Sc", "1d", 0.5, 0.5, 0.5], ["Sc", "2e", 0, 0.5, 0.5], ["Sc", "2f", 0, 0.5, 0], ["Sc", "8r", 0.2557, 0.2557, 0.249], ["Zr", "1c", 0.5, 0.5, 0]], "relaxed_in": "r²SCAN", "starting_structure": "a calculated one from the Alexandria database"}, "ground_state": {"method": "r²SCAN", "program": "dft", "energy_above_hull_meV_per_atom": 78, "magnetic_order": "antiferromagnetic"}, "notes_on_the_results": {"notes": ["The electrons settled in another state when they were calculated again."]}, "run_times": {"this_calculation": ["r²SCAN single point with electric field gradients, 3 runs (32 atoms, 128 k-points, spin-polarised): 5.0 to 15 min each on 16 vCPUs (AMD EPYC), summing to 33 min."]}}